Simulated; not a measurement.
{"formula": "GaF2", "space_group": "C2/c", "property": "large polarons", "method": {"name": "r²SCAN, by Fröhlich's model and Feynman's solution of it, from the band masses, the Born charges and the vibrations at Γ", "program": "dft", "known_error": "In our tests on six simple semiconductors and halides, the electrons' coupling lay within 20% of the value that follows from measurements in five (listed by Devreese, arXiv:cond-mat/0004497) and was half of it in CuCl (whose measured phonon we took from memory), and holes, edges of d or f bands and compounds of Pb, Bi or Po weren't tested."}, "notes": ["Masses are in electron masses, at the polar phonons' energy from each band edge, and α is the Fröhlich coupling. The model leaves out short-range forces, which can trap a carrier whatever its α.", "Here k is in the reciprocal vectors of the cell that is given.", "The remaining notes are on the crystal's structure and ground state.", "The gap of a halide in r²SCAN is typically 25 to 35% too narrow, by our tests."], "caution": "Some of these results are doubtful; see the notes after them.", "structure": {"cell": {"a": 12.691, "b": 4.897, "c": 5.381, "beta": 106.69}, "sites": [["Ga", "4c", 0.25, 0.25, 0], ["Ga", "4e", 0, 0.2469, 0.25], ["F", "8f", 0.1085, 0.1079, 0.9306], ["F", "8f", 0.2063, 0.4526, 0.681]], "relaxed_in": "r²SCAN", "starting_structure": "a calculated one from the Alexandria database"}, "values": {"electron_frohlich_coupling": 4.63, "electron_polaron_binding_meV": 165, "electron_polaron_mass_m_e": 1.9, "hole_frohlich_coupling": 8.47, "hole_polaron_binding_meV": null, "hole_polaron_mass_m_e": null, "mean_longitudinal_polar_phonon_meV": 33}, "ground_state": {"method": "r²SCAN", "program": "dft", "energy_above_hull_meV_per_atom": 96, "magnetic_order": "none"}, "notes_on_the_results": {"notes": ["ε∞ is 3.02 and ε₀ is 23.7, and 1/ε∞ − 1/ε₀, as a mean over directions, is 0.282. The longitudinal polar modes that screen most lie between 8 and 71 meV. One mean stands for them only roughly.", "Electrons, at the zone-boundary point k = (1, 0, 0): the conductivity mass is 0.57, and α uses ⟨√m⟩² = 0.57. Summed over the polar modes, α is 4.63, and with a mean phonon of 33 meV the length √(ħ/2mω) is 14.1 Å. The polaron is bound by 165 meV, and its mass is 1.9.", "Holes, at the zone-boundary point k = (1, 0, 0): the conductivity mass is 1.7, and α uses ⟨√m⟩² = 2.0. Summed over the polar modes, α is 8.47, and with a mean phonon of 34 meV the length √(ħ/2mω) is 7.5 Å. The polaron is bound by 358 meV, and its mass is 280. With the band's anisotropy, the coupling is taken to add to the polaron's mass as α = 10.83 would in a round band. By direction and band, the masses run from about 0.85 to 7.4 or more, so one mass stands for them only roughly. The polaron's binding and mass count as no value, since so strongly coupled a carrier may well trap itself and hop, which a large polaron's model doesn't describe."]}, "run_times": {"this_property": ["r²SCAN DFPT Γ-point phonons, permittivity and Born charges with their ground state (12 atoms, 60 k-points, further k-points of its own for the field's response): 37 s on 16 vCPUs (Intel Xeon).", "r²SCAN single point with band energies (12 atoms, 60 k-points, bands at 105 k-points): 7 s on 16 vCPUs (Intel Xeon).", "Together these used 12 vCPU-minutes."]}}